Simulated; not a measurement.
{"formula": "Au2Zn3", "space_group": "Cmcm", "property": "optical response and colour of a metal", "method": {"name": "r²SCAN", "program": "dft", "known_error": "In our tests on 21 metals, its reflectance near 633 nm missed the measured one by 4 percentage points in the median, but by 19 to 28 in copper, TiN and AuAl₂, and in an earlier test by 38 in VN."}, "notes": ["The spectrum is that of independent particles, without local fields or spin–orbit coupling. The free electrons' damping isn't calculated, but taken as 0.1 eV. The transitions between bands are smeared by 0.1 eV, and their lifetimes, which would smooth peaks and dips, are left out.", "A reflectance is a flat surface's at normal incidence, and the colour is that of its mirror reflection in daylight. They and ε are means over polarisations. The film is free-standing and has that mean ε, and the sunlight is AM1.5G. The sphere is far smaller than the wavelength, and a value for a range is a mean over photon energy.", "r²SCAN puts the filled d bands of Au too high, so any transitions from them begin too low, in a true metal by some tenths of an eV.", "The lowest plasmon is taken as the first energy at which ε₁ rises through zero with an ε₂ under 2, or under 5 if that zero is sharp."], "values": {"unscreened_plasma_energy_of_free_electrons_eV": 7.8, "least_unscreened_plasma_energy_over_polarisations_eV": 6.63, "polarisation_of_plasmon_and_onset": "along c", "lowest_plasmon_eV": null, "interband_onset_eV": null, "reflectance_percent": {"450 nm": 66, "550 nm": 68, "633 nm": 75, "650 nm": 75}, "permittivity_at_633_nm": {"ε1": -18, "ε2": 17}, "interband_ε2": {"0.5 eV": 96, "0.75 eV": 57, "1 eV": 33, "1.25 eV": 23, "1.5 eV": 17, "2 eV": 16, "3 eV": 12, "5 eV": 4.1}, "plasmonic_quality_−ε1/ε2_at_633_nm": 1.0, "colour_CIELAB": {"L*": 86, "a*": 5, "b*": 3, "C*": 6}, "sunlight_absorbed_by_an_opaque_piece_percent": 23, "daylight_through_a_10_nm_film_percent": 26, "width_of_hyperbolic_range_eV": 0.0, "absorption_of_a_small_sphere_in_water_um2_per_um3": {"400 to 700 nm": 14, "700 to 1350 nm": 2.6}, "mean_interband_ε2_from_800_to_2500_nm": 41}, "structure": {"cell": {"a": 13.817, "b": 4.833, "c": 4.591}, "sites": [["Au", "8g", 0.1042, 0.2005, 0.25], ["Zn", "4c", 0, 0.6937, 0.25], ["Zn", "8g", 0.2014, 0.6843, 0.25]], "relaxed_in": "r²SCAN", "starting_structure": "a calculated one from the Alexandria database"}, "ground_state": {"method": "r²SCAN", "program": "dft", "energy_above_hull_meV_per_atom": 0, "magnetic_order": "none"}, "notes_on_the_results": {"notes": ["The free electrons' plasma energy is 7.80 eV (6.6 along a, 7.8 along b and 8.8 along c). The plasmon is given for light polarised along c, where the crystal conducts best. That polarisation's ε₁ first rises through zero at 7.69 eV, but with an ε₂ of 2.7 that is too damped to count as a plasmon. With such a loss a zero counts only if its width is under a fifth of its energy, and this one's width is 6.72 eV. That polarisation has no plasmon up to 22 eV.", "For light polarised along c, the ε₂ of the transitions between bands is already over 1 at 0.3 eV, the lowest energy that is looked at, so no onset is given.", "At 633 nm, depending on the polarisation, it reflects 74% along a, 72% along b and 78% along c, a contrast of 6 points.", "The absorption of a small sphere of it in water has no strong, clear peak between 0.5 and 5 eV, but rises to 127 μm² per μm³ by 5 eV. The sphere's plasmon needs ε₁ near −3.5 and a small ε₂.", "From 7.57 eV to 7.73 eV, ε₁ is negative for one polarisation and positive for another. But to count as hyperbolic it has to be larger in size than ε₂ in both, and no such range is 0.05 eV wide. Within that stretch it comes nearest at 7.65 eV, where ε is 0.05 + 3.1i along a, −0.04 + 2.9i along b and −0.03 + 2.7i along c."]}, "run_times": {"this_property": ["r²SCAN single point with independent-particle optics (10 atoms, 400 k-points, 100-point k-mesh for the optics, 123 bands, k·p interpolation between the k-points): 1.7 min on 4 vCPUs (AMD EPYC)."]}}